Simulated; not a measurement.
{"material": "amorphous Hf₀.₈Y₀.₂O₁.₃₈N₀.₃₅ on 4H-SiC", "family": "amorphous insulators on GaN and silicon carbide", "design": {"channel": "4H-SiC", "host": "Hf", "guest": "Y", "share": 0.2, "nitrogen": 0.2}, "what": "one periodic stack of partly crystallised Hf₀.₈Y₀.₂O₁.₃₈N₀.₃₅ and 4H-SiC(0001), with two interfaces", "formula": "Hf28Y7C120H24N15O56Si120", "method": "Quenched from the melt with the learned potential PET-MAD, and partly relaxed in r²SCAN with the channel's inner planes held. The barriers use this stack's line-up, HSE06 edges for the channel, and dielectric-dependent PBE0 edges for the vibrating glass. The channel is two mirrored halves, whose backs are capped with hydrogen and face each other across a gap.", "check_against_measurements": {"summary": "Barriers for holes were compared with 18 photoemission values from three groups, mostly of simple oxides on GaN. A change of insulator within one group's values was 0.63 eV off, against 1.03 eV for predicting no change, but among the metal oxides alone it was hardly better than predicting no change. Barriers for electrons failed the same check (1.6 eV off, no better than no change), and oxynitrides, the interface's own dipole and the other properties are unchecked.", "properties": {"barrier for holes": {"bar": "missed, with an error in a change of 0.63 eV, where 0.5 was allowed and predicting no change gives 1.03", "least_change_taken_as_resolved": "0.65 eV"}}, "failed": {"barrier for electrons": "an error in a change of 1.63 eV, against a bar of 0.50 and 1.60 for predicting no change"}}, "known_limit": "Against 12 measured cases on GaN and SiC, ten of this method's conduction edges were within about 0.8 eV, as often high as low. MgO's was about 3 eV too low, and that of an oxide of Al and Ti 1.5 eV too high. So a change in the barrier for electrons between insulators was no better than predicting none.", "caveats": ["By our own rule, a cell is partly crystallised if its cations' strongest Bragg peak is over half a perfect crystal's. Glassy ones have 0.15 to 0.4 of it, and some lie between.", "The hybrid's gaps of these glasses can miss those of real films by about 2 eV either way. Silica's is 9.9 eV against a measured 8.9 (Afanas'ev and Stesmans, 2000), and MgO's barriers on GaN are 2.3 eV for holes and 0.1 for electrons, against a measured 1.2 and 2.8 (Supardan and colleagues, 2019)."], "against_photoemission": "This very pair wasn't compared. In the check's HfO₂ on 4H-SiC, the insulator's conduction edge over the channel's valence edge is 0.23 eV above one group's measured value, and the barrier for holes is 0.57 eV above one group's measured value. Nitrogen moves the valence edge, and this design may miss by another amount.", "quench_ps": 13.8, "partly_crystallised": true, "strongest_bragg_peak_of_the_cations": 0.506, "barriers_ev": {"electrons": 0.361, "holes": 1.265}, "r2scan_gap_at_one_k_point_ev": 2.836, "largest_force_left_ev_angstrom": 0.062, "structure_from_learned_potential": {"lattice_angstrom": [[9.228, 5.328, 0.0], [-9.228, 5.328, 0.0], [0.0, 0.0, 43.983]], "sites_fractional": [["Si", 0.9956, 0.4955, 0.623], ["Si", 0.1588, 0.8276, 0.623], ["Si", 0.9986, 0.0034, 0.6253], ["Si", 0.1678, 0.3332, 0.6238], ["Si", 0.3309, 0.6669, 0.6224], ["Si", 0.3325, 0.1675, 0.6222], ["Si", 0.497, 0.5021, 0.6224], ["Si", 0.6666, 0.8354, 0.6249], ["Si", 0.5004, 0.9969, 0.623], ["Si", 0.6635, 0.3326, 0.6224], ["Si", 0.826, 0.6615, 0.6253], ["Si", 0.8326, 0.1659, 0.6223], ["C", 0.1619, 0.6633, 0.6089], ["C", 0.3315, 0.9975, 0.6097], ["C", 0.1657, 0.1661, 0.609], ["C", 0.3306, 0.5003, 0.6086], ["C", 0.4995, 0.8323, 0.6086], ["C", 0.4987, 0.334, 0.6086], ["C", 0.665, 0.668, 0.6093], ["C", 0.8328, 0.0003, 0.6091], ["C", 0.6649, 0.1661, 0.6091], ["C", 0.8307, 0.4982, 0.6091], ["C", 0.9944, 0.8322, 0.6101], ["C", 1.0, 0.332, 0.6091], ["Si", 0.1655, 0.6659, 0.5658], ["Si", 0.3327, 0.9993, 0.5661], ["Si", 0.166, 0.1662, 0.5661], ["Si", 0.3328, 0.5, 0.5658], ["Si", 0.5003, 0.8331, 0.5659], ["Si", 0.4998, 0.3335, 0.5656], ["Si", 0.6667, 0.6674, 0.5663], ["Si", 0.8334, 0.9997, 0.5662], ["Si", 0.6663, 0.1664, 0.5658], ["Si", 0.833, 0.5001, 0.566], ["Si", 0.9985, 0.8332, 0.5666], ["Si", 0.0003, 0.333, 0.5659], ["C", 0.1667, 0.5, 0.5516], ["C", 0.3333, 0.8333, 0.5516], ["C", 0.1667, 1.0, 0.5516], ["C", 0.3333, 0.3333, 0.5516], ["C", 0.5, 0.6667, 0.5516], ["C", 0.5, 0.1667, 0.5516], ["C", 0.6667, 0.5, 0.5516], ["C", 0.8333, 0.8333, 0.5516], ["C", 0.6667, 1.0, 0.5516], ["C", 0.8333, 0.3333, 0.5516], ["C", 0.0, 0.6667, 0.5516], ["C", 0.0, 0.1667, 0.5516], ["Si", 0.1667, 0.5, 0.5086], ["Si", 0.3333, 0.8333, 0.5086], ["Si", 0.1667, 1.0, 0.5086], ["Si", 0.3333, 0.3333, 0.5086], ["Si", 0.5, 0.6667, 0.5086], ["Si", 0.5, 0.1667, 0.5086], ["Si", 0.6667, 0.5, 0.5086], ["Si", 0.8333, 0.8333, 0.5086], ["Si", 0.6667, 1.0, 0.5086], ["Si", 0.8333, 0.3333, 0.5086], ["Si", 0.0, 0.6667, 0.5086], ["Si", 0.0, 0.1667, 0.5086], ["C", 0.1667, 0.6667, 0.4942], ["C", 0.3333, 0.0, 0.4942], ["C", 0.1667, 0.1667, 0.4942], ["C", 0.3333, 0.5, 0.4942], ["C", 0.5, 0.8333, 0.4942], ["C", 0.5, 0.3333, 0.4942], ["C", 0.6667, 0.6667, 0.4942], ["C", 0.8333, 0.0, 0.4942], ["C", 0.6667, 0.1667, 0.4942], ["C", 0.8333, 0.5, 0.4942], ["C", 0.0, 0.8333, 0.4942], ["C", 0.0, 0.3333, 0.4942], ["Si", 0.1667, 0.6667, 0.4513], ["Si", 0.3333, 0.0, 0.4513], ["Si", 0.1667, 0.1667, 0.4513], ["Si", 0.3333, 0.5, 0.4513], ["Si", 0.5, 0.8333, 0.4513], ["Si", 0.5, 0.3333, 0.4513], ["Si", 0.6667, 0.6667, 0.4513], ["Si", 0.8333, 0.0, 0.4513], ["Si", 0.6667, 0.1667, 0.4513], ["Si", 0.8333, 0.5, 0.4513], ["Si", 0.0, 0.8333, 0.4513], ["Si", 0.0, 0.3333, 0.4513], ["C", 1.0, 0.5, 0.4371], ["C", 0.1667, 0.8333, 0.4371], ["C", 0.0, 0.0, 0.4371], ["C", 0.1667, 0.3333, 0.4371], ["C", 0.3333, 0.6667, 0.4371], ["C", 0.3333, 0.1667, 0.4371], ["C", 0.5, 0.5, 0.4371], ["C", 0.6667, 0.8333, 0.4371], ["C", 0.5, 1.0, 0.4371], ["C", 0.6667, 0.3333, 0.4371], ["C", 0.8333, 0.6667, 0.4371], ["C", 0.8333, 0.1667, 0.4371], ["Si", 1.0, 0.5, 0.3941], ["Si", 0.1667, 0.8333, 0.3941], ["Si", 0.0, 0.0, 0.3941], ["Si", 0.1667, 0.3333, 0.3941], ["Si", 0.3333, 0.6667, 0.3941], ["Si", 0.3333, 0.1667, 0.3941], ["Si", 0.5, 0.5, 0.3941], ["Si", 0.6667, 0.8333, 0.3941], ["Si", 0.5, 1.0, 0.3941], ["Si", 0.6667, 0.3333, 0.3941], ["Si", 0.8333, 0.6667, 0.3941], ["Si", 0.8333, 0.1667, 0.3941], ["C", 0.1667, 0.6667, 0.3797], ["C", 0.3333, 0.0, 0.3797], ["C", 0.1667, 0.1667, 0.3797], ["C", 0.3333, 0.5, 0.3797], ["C", 0.5, 0.8333, 0.3797], ["C", 0.5, 0.3333, 0.3797], ["C", 0.6667, 0.6667, 0.3797], ["C", 0.8333, 0.0, 0.3797], ["C", 0.6667, 0.1667, 0.3797], ["C", 0.8333, 0.5, 0.3797], ["C", 0.0, 0.8333, 0.3797], ["C", 0.0, 0.3333, 0.3797], ["H", 0.1667, 0.6667, 0.3554], ["H", 0.3333, 0.0, 0.3554], ["H", 0.1667, 0.1667, 0.3554], ["H", 0.3333, 0.5, 0.3554], ["H", 0.5, 0.8333, 0.3554], ["H", 0.5, 0.3333, 0.3554], ["H", 0.6667, 0.6667, 0.3554], ["H", 0.8333, 0.0, 0.3554], ["H", 0.6667, 0.1667, 0.3554], ["H", 0.8333, 0.5, 0.3554], ["H", 0.0, 0.8333, 0.3554], ["H", 0.0, 0.3333, 0.3554], ["Si", 0.0003, 0.5049, 0.0006], ["Si", 0.1652, 0.8426, 0.9973], ["Si", 0.9988, 0.0065, 0.9994], ["Si", 0.1688, 0.3393, 0.9998], ["Si", 0.333, 0.6703, 0.0008], ["Si", 0.3394, 0.1718, 0.0007], ["Si", 0.5041, 0.5067, 0.9984], ["Si", 0.6694, 0.8387, 0.9986], ["Si", 0.4992, 0.0006, 0.0006], ["Si", 0.6696, 0.3359, 0.9997], ["Si", 0.8362, 0.672, 0.9999], ["Si", 0.8357, 0.1727, 0.0011], ["C", 0.1678, 0.6753, 0.0135], ["C", 0.334, 0.0031, 0.0137], ["C", 0.1698, 0.1709, 0.0131], ["C", 0.3357, 0.5041, 0.0139], ["C", 0.5018, 0.8362, 0.0139], ["C", 0.5035, 0.339, 0.0138], ["C", 0.6685, 0.6718, 0.0137], ["C", 0.8336, 0.0039, 0.0144], ["C", 0.666, 0.1681, 0.0143], ["C", 0.8326, 0.5032, 0.0141], ["C", 0.001, 0.8399, 0.0136], ["C", 0.0028, 0.3379, 0.0147], ["Si", 0.1668, 0.6688, 0.0568], ["Si", 0.3331, 0.0001, 0.0571], ["Si", 0.1671, 0.1673, 0.0569], ["Si", 0.3338, 0.5006, 0.0571], ["Si", 0.5006, 0.8338, 0.0571], ["Si", 0.5008, 0.3346, 0.057], ["Si", 0.6668, 0.6676, 0.0568], ["Si", 0.8332, 0.0, 0.0572], ["Si", 0.6664, 0.1668, 0.0574], ["Si", 0.8328, 0.5005, 0.0571], ["Si", 0.0003, 0.8345, 0.0568], ["Si", 0.0008, 0.3341, 0.0574], ["C", 0.1667, 0.5, 0.0714], ["C", 0.3333, 0.8333, 0.0714], ["C", 0.1667, 1.0, 0.0714], ["C", 0.3333, 0.3333, 0.0714], ["C", 0.5, 0.6667, 0.0714], ["C", 0.5, 0.1667, 0.0714], ["C", 0.6667, 0.5, 0.0714], ["C", 0.8333, 0.8333, 0.0714], ["C", 0.6667, 1.0, 0.0714], ["C", 0.8333, 0.3333, 0.0714], ["C", 0.0, 0.6667, 0.0714], ["C", 0.0, 0.1667, 0.0714], ["Si", 0.1667, 0.5, 0.1145], ["Si", 0.3333, 0.8333, 0.1145], ["Si", 0.1667, 1.0, 0.1145], ["Si", 0.3333, 0.3333, 0.1145], ["Si", 0.5, 0.6667, 0.1145], ["Si", 0.5, 0.1667, 0.1145], ["Si", 0.6667, 0.5, 0.1145], ["Si", 0.8333, 0.8333, 0.1145], ["Si", 0.6667, 1.0, 0.1145], ["Si", 0.8333, 0.3333, 0.1145], ["Si", 0.0, 0.6667, 0.1145], ["Si", 0.0, 0.1667, 0.1145], ["C", 0.1667, 0.6667, 0.1288], ["C", 0.3333, 0.0, 0.1288], ["C", 0.1667, 0.1667, 0.1288], ["C", 0.3333, 0.5, 0.1288], ["C", 0.5, 0.8333, 0.1288], ["C", 0.5, 0.3333, 0.1288], ["C", 0.6667, 0.6667, 0.1288], ["C", 0.8333, 0.0, 0.1288], ["C", 0.6667, 0.1667, 0.1288], ["C", 0.8333, 0.5, 0.1288], ["C", 0.0, 0.8333, 0.1288], ["C", 0.0, 0.3333, 0.1288], ["Si", 0.1667, 0.6667, 0.1717], ["Si", 0.3333, 0.0, 0.1717], ["Si", 0.1667, 0.1667, 0.1717], ["Si", 0.3333, 0.5, 0.1717], ["Si", 0.5, 0.8333, 0.1717], ["Si", 0.5, 0.3333, 0.1717], ["Si", 0.6667, 0.6667, 0.1717], ["Si", 0.8333, 0.0, 0.1717], ["Si", 0.6667, 0.1667, 0.1717], ["Si", 0.8333, 0.5, 0.1717], ["Si", 0.0, 0.8333, 0.1717], ["Si", 0.0, 0.3333, 0.1717], ["C", 1.0, 0.5, 0.1859], ["C", 0.1667, 0.8333, 0.1859], ["C", 0.0, 0.0, 0.1859], ["C", 0.1667, 0.3333, 0.1859], ["C", 0.3333, 0.6667, 0.1859], ["C", 0.3333, 0.1667, 0.1859], ["C", 0.5, 0.5, 0.1859], ["C", 0.6667, 0.8333, 0.1859], ["C", 0.5, 1.0, 0.1859], ["C", 0.6667, 0.3333, 0.1859], ["C", 0.8333, 0.6667, 0.1859], ["C", 0.8333, 0.1667, 0.1859], ["Si", 1.0, 0.5, 0.229], ["Si", 0.1667, 0.8333, 0.229], ["Si", 0.0, 0.0, 0.229], ["Si", 0.1667, 0.3333, 0.229], ["Si", 0.3333, 0.6667, 0.229], ["Si", 0.3333, 0.1667, 0.229], ["Si", 0.5, 0.5, 0.229], ["Si", 0.6667, 0.8333, 0.229], ["Si", 0.5, 1.0, 0.229], ["Si", 0.6667, 0.3333, 0.229], ["Si", 0.8333, 0.6667, 0.229], ["Si", 0.8333, 0.1667, 0.229], ["C", 0.1667, 0.6667, 0.2433], ["C", 0.3333, 0.0, 0.2433], ["C", 0.1667, 0.1667, 0.2433], ["C", 0.3333, 0.5, 0.2433], ["C", 0.5, 0.8333, 0.2433], ["C", 0.5, 0.3333, 0.2433], ["C", 0.6667, 0.6667, 0.2433], ["C", 0.8333, 0.0, 0.2433], ["C", 0.6667, 0.1667, 0.2433], ["C", 0.8333, 0.5, 0.2433], ["C", 0.0, 0.8333, 0.2433], ["C", 0.0, 0.3333, 0.2433], ["H", 0.1667, 0.6667, 0.2676], ["H", 0.3333, 0.0, 0.2676], ["H", 0.1667, 0.1667, 0.2676], ["H", 0.3333, 0.5, 0.2676], ["H", 0.5, 0.8333, 0.2676], ["H", 0.5, 0.3333, 0.2676], ["H", 0.6667, 0.6667, 0.2676], ["H", 0.8333, 0.0, 0.2676], ["H", 0.6667, 0.1667, 0.2676], ["H", 0.8333, 0.5, 0.2676], ["H", 0.0, 0.8333, 0.2676], ["H", 0.0, 0.3333, 0.2676], ["O", 0.0586, 0.0894, 0.8458], ["O", 0.6444, 0.0189, 0.913], ["O", 0.1274, 0.7499, 0.8391], ["N", 0.0889, 0.842, 0.8893], ["O", 0.3474, 0.8564, 0.7105], ["O", 0.177, 0.3306, 0.6608], ["O", 0.6621, 0.313, 0.9622], ["O", 0.0925, 0.0007, 0.7909], ["Y", 0.0995, 0.5749, 0.8069], ["Y", 0.3662, 0.6055, 0.867], ["O", 0.0292, 0.725, 0.7213], ["Hf", 0.7245, 0.3392, 0.8085], ["O", 0.7196, 0.2079, 0.8469], ["N", 0.3146, 0.7355, 0.9021], ["O", 0.3378, 0.1683, 0.6601], ["Hf", 0.4892, 0.7975, 0.6922], ["Hf", 0.6872, 0.6692, 0.9361], ["O", 0.926, 0.1668, 0.784], ["Hf", 0.8342, 0.0439, 0.9326], ["O", 0.511, 0.6139, 0.7746], ["O", 0.9921, 0.0205, 0.9617], ["Hf", 0.6153, 0.014, 0.8657], ["O", 0.1881, 0.0172, 0.7108], ["O", 0.8692, 0.8907, 0.9112], ["Y", 0.7299, 0.7829, 0.7546], ["Hf", 0.075, 0.9209, 0.8323], ["N", 0.1321, 0.2834, 0.7278], ["Hf", 0.4225, 0.2309, 0.867], ["O", 0.1738, 0.4508, 0.7767], ["Hf", 0.935, 0.6403, 0.8739], ["Hf", 0.8214, 0.0062, 0.6919], ["O", 0.3583, 0.3251, 0.7819], ["Hf", 0.2115, 0.2194, 0.6934], ["O", 0.7152, 0.6156, 0.7239], ["O", 0.6633, 0.334, 0.661], ["Hf", 0.9739, 0.2993, 0.7504], ["O", 0.3584, 0.1788, 0.9619], ["Hf", 0.9254, 0.3502, 0.8669], ["Hf", 0.2838, 0.8656, 0.8735], ["O", 0.949, 0.2078, 0.8983], ["Hf", 0.618, 0.4768, 0.6891], ["O", 0.328, 0.6738, 0.6595], ["O", 0.3346, 0.6746, 0.9631], ["Hf", 0.8195, 0.3228, 0.6887], ["O", 0.8934, 0.4881, 0.837], ["Y", 0.3998, 0.9672, 0.7993], ["Hf", 0.7277, 0.7695, 0.8682], ["Hf", 0.3208, 0.9847, 0.682], ["O", 0.9853, 0.479, 0.661], ["O", 0.9986, 0.5059, 0.9646], ["Hf", 0.4822, 0.8193, 0.9333], ["N", 0.2139, 0.1491, 0.9062], ["O", 0.3392, 0.0663, 0.7602], ["O", 0.3553, 0.6117, 0.716], ["O", 0.4981, 0.9917, 0.661], ["O", 0.8412, 0.6825, 0.9627], ["O", 0.2015, 0.7877, 0.7781], ["Hf", 0.8464, 0.5521, 0.747], ["O", 0.4865, 0.9922, 0.9619], ["N", 0.6708, 0.8433, 0.9586], ["N", 0.4398, 0.8629, 0.8425], ["O", 0.5775, 0.3558, 0.8374], ["Y", 0.139, 0.5277, 0.9305], ["Y", 0.1303, 0.234, 0.8043], ["O", 0.5022, 0.3224, 0.9089], ["Hf", 0.517, 0.171, 0.9356], ["O", 0.5932, 0.1658, 0.7842], ["N", 0.1502, 0.8195, 0.6626], ["O", 0.4933, 0.4981, 0.6593], ["O", 0.6444, 0.8841, 0.7237], ["Hf", 0.0825, 0.9469, 0.9266], ["O", 0.1811, 0.3468, 0.962], ["O", 0.4535, 0.0685, 0.8904], ["N", 0.666, 0.8512, 0.6637], ["Hf", 0.3372, 0.3415, 0.9355], ["O", 0.563, 0.7191, 0.9021], ["Hf", 0.1242, 0.8976, 0.7542], ["O", 0.6817, 0.3524, 0.7203], ["O", 0.2732, 0.4379, 0.904], ["O", 0.8221, 0.1754, 0.7173], ["N", 0.4187, 0.3499, 0.7178], ["O", 0.9097, 0.7365, 0.7704], ["Y", 0.1545, 0.6309, 0.6954], ["O", 0.8383, 0.1741, 0.9642], ["O", 0.9035, 0.4349, 0.778], ["O", 0.8292, 0.1712, 0.6602], ["Hf", 0.1375, 0.2468, 0.8772], ["O", 0.9625, 0.4601, 0.7208], ["N", 0.8113, 0.6452, 0.6644], ["Hf", 0.5179, 0.4826, 0.8078], ["O", 0.559, 0.6341, 0.8413], ["O", 0.8724, 0.7592, 0.8407], ["Hf", 0.33, 0.4596, 0.7452], ["O", 0.7535, 0.6195, 0.8949], ["O", 0.9054, 0.912, 0.7209], ["Hf", 0.9701, 0.8214, 0.6864], ["O", 0.758, 0.9591, 0.8575], ["N", 0.6568, 0.4517, 0.7801], ["O", 0.1611, 0.8705, 0.9604], ["N", 0.5107, 0.5081, 0.959], ["O", 0.3296, 0.3386, 0.8484], ["N", 0.1172, 0.4083, 0.846], ["Hf", 0.4957, 0.2709, 0.7531], ["N", 0.9978, 0.014, 0.665], ["O", 0.3065, 0.0454, 0.8391], ["N", 0.9683, 0.5001, 0.897]]}, "structure_after_r2scan": {"lattice_angstrom": [[9.228, 5.328, 0.0], [-9.228, 5.328, 0.0], [0.0, 0.0, 43.983]], "sites_fractional": [["Si", 0.9955, 0.4939, 0.6228], ["Si", 0.1592, 0.8265, 0.6232], ["Si", 0.9985, 0.0022, 0.6252], ["Si", 0.1676, 0.3318, 0.6236], ["Si", 0.331, 0.6654, 0.6223], ["Si", 0.3326, 0.1663, 0.6221], ["Si", 0.4969, 0.5007, 0.6225], ["Si", 0.6656, 0.8339, 0.6248], ["Si", 0.5, 0.9959, 0.6229], ["Si", 0.664, 0.3317, 0.6223], ["Si", 0.8256, 0.6599, 0.625], ["Si", 0.8323, 0.1647, 0.6221], ["C", 0.1621, 0.6622, 0.6089], ["C", 0.3313, 0.9966, 0.6096], ["C", 0.1659, 0.1651, 0.609], ["C", 0.3307, 0.4991, 0.6086], ["C", 0.4988, 0.8314, 0.6086], ["C", 0.4988, 0.333, 0.6087], ["C", 0.6644, 0.6666, 0.6093], ["C", 0.8323, 0.9992, 0.6091], ["C", 0.6645, 0.165, 0.6091], ["C", 0.831, 0.4971, 0.6089], ["C", 0.9946, 0.8311, 0.6102], ["C", 0.9998, 0.3308, 0.6089], ["Si", 0.1655, 0.6656, 0.5659], ["Si", 0.3327, 0.999, 0.5661], ["Si", 0.166, 0.166, 0.5661], ["Si", 0.3329, 0.4998, 0.5658], ["Si", 0.5002, 0.8329, 0.5659], ["Si", 0.4999, 0.3335, 0.5657], ["Si", 0.6666, 0.6673, 0.5663], ["Si", 0.8333, 0.9994, 0.5662], ["Si", 0.6662, 0.1662, 0.5658], ["Si", 0.833, 0.4999, 0.566], ["Si", 0.9984, 0.8329, 0.5666], ["Si", 0.0003, 0.3328, 0.5659], ["C", 0.1667, 0.5, 0.5516], ["C", 0.3333, 0.8333, 0.5516], ["C", 0.1667, 1.0, 0.5516], ["C", 0.3333, 0.3333, 0.5516], ["C", 0.5, 0.6667, 0.5516], ["C", 0.5, 0.1667, 0.5516], ["C", 0.6667, 0.5, 0.5516], ["C", 0.8333, 0.8333, 0.5516], ["C", 0.6667, 1.0, 0.5516], ["C", 0.8333, 0.3333, 0.5516], ["C", 0.0, 0.6667, 0.5516], ["C", 0.0, 0.1667, 0.5516], ["Si", 0.1667, 0.5, 0.5086], ["Si", 0.3333, 0.8333, 0.5086], ["Si", 0.1667, 1.0, 0.5086], ["Si", 0.3333, 0.3333, 0.5086], ["Si", 0.5, 0.6667, 0.5086], ["Si", 0.5, 0.1667, 0.5086], ["Si", 0.6667, 0.5, 0.5086], ["Si", 0.8333, 0.8333, 0.5086], ["Si", 0.6667, 1.0, 0.5086], ["Si", 0.8333, 0.3333, 0.5086], ["Si", 0.0, 0.6667, 0.5086], ["Si", 0.0, 0.1667, 0.5086], ["C", 0.1667, 0.6667, 0.4942], ["C", 0.3333, 0.0, 0.4942], ["C", 0.1667, 0.1667, 0.4942], ["C", 0.3333, 0.5, 0.4942], ["C", 0.5, 0.8333, 0.4942], ["C", 0.5, 0.3333, 0.4942], ["C", 0.6667, 0.6667, 0.4942], ["C", 0.8333, 0.0, 0.4942], ["C", 0.6667, 0.1667, 0.4942], ["C", 0.8333, 0.5, 0.4942], ["C", 0.0, 0.8333, 0.4942], ["C", 0.0, 0.3333, 0.4942], ["Si", 0.1667, 0.6667, 0.4513], ["Si", 0.3333, 0.0, 0.4513], ["Si", 0.1667, 0.1667, 0.4513], ["Si", 0.3333, 0.5, 0.4513], ["Si", 0.5, 0.8333, 0.4513], ["Si", 0.5, 0.3333, 0.4513], ["Si", 0.6667, 0.6667, 0.4513], ["Si", 0.8333, 0.0, 0.4513], ["Si", 0.6667, 0.1667, 0.4513], ["Si", 0.8333, 0.5, 0.4513], ["Si", 0.0, 0.8333, 0.4513], ["Si", 0.0, 0.3333, 0.4513], ["C", 1.0, 0.5, 0.4371], ["C", 0.1667, 0.8333, 0.4371], ["C", 0.0, 0.0, 0.4371], ["C", 0.1667, 0.3333, 0.4371], ["C", 0.3333, 0.6667, 0.4371], ["C", 0.3333, 0.1667, 0.4371], ["C", 0.5, 0.5, 0.4371], ["C", 0.6667, 0.8333, 0.4371], ["C", 0.5, 1.0, 0.4371], ["C", 0.6667, 0.3333, 0.4371], ["C", 0.8333, 0.6667, 0.4371], ["C", 0.8333, 0.1667, 0.4371], ["Si", 1.0, 0.5, 0.3941], ["Si", 0.1667, 0.8333, 0.3941], ["Si", 0.0, 0.0, 0.3941], ["Si", 0.1667, 0.3333, 0.3941], ["Si", 0.3333, 0.6667, 0.3941], ["Si", 0.3333, 0.1667, 0.3941], ["Si", 0.5, 0.5, 0.3941], ["Si", 0.6667, 0.8333, 0.3941], ["Si", 0.5, 1.0, 0.3941], ["Si", 0.6667, 0.3333, 0.3941], ["Si", 0.8333, 0.6667, 0.3941], ["Si", 0.8333, 0.1667, 0.3941], ["C", 0.1667, 0.6667, 0.3797], ["C", 0.3333, 0.0, 0.3797], ["C", 0.1667, 0.1667, 0.3797], ["C", 0.3333, 0.5, 0.3797], ["C", 0.5, 0.8333, 0.3797], ["C", 0.5, 0.3333, 0.3797], ["C", 0.6667, 0.6667, 0.3797], ["C", 0.8333, 0.0, 0.3797], ["C", 0.6667, 0.1667, 0.3797], ["C", 0.8333, 0.5, 0.3797], ["C", 0.0, 0.8333, 0.3797], ["C", 0.0, 0.3333, 0.3797], ["H", 0.1667, 0.6667, 0.3554], ["H", 0.3333, 0.0, 0.3554], ["H", 0.1667, 0.1667, 0.3554], ["H", 0.3333, 0.5, 0.3554], ["H", 0.5, 0.8333, 0.3554], ["H", 0.5, 0.3333, 0.3554], ["H", 0.6667, 0.6667, 0.3554], ["H", 0.8333, 0.0, 0.3554], ["H", 0.6667, 0.1667, 0.3554], ["H", 0.8333, 0.5, 0.3554], ["H", 0.0, 0.8333, 0.3554], ["H", 0.0, 0.3333, 0.3554], ["Si", 0.0009, 0.5023, 0.0004], ["Si", 0.1662, 0.8385, 0.9982], ["Si", 0.9994, 0.0032, 0.9998], ["Si", 0.1692, 0.3364, 0.0001], ["Si", 0.333, 0.6673, 0.0009], ["Si", 0.3395, 0.1681, 0.001], ["Si", 0.5039, 0.5027, 0.9985], ["Si", 0.6697, 0.8349, 0.9984], ["Si", 0.4998, 0.9976, 0.0004], ["Si", 0.6695, 0.3329, 0.9998], ["Si", 0.8377, 0.6698, 0.0001], ["Si", 0.8361, 0.1695, 0.0007], ["C", 0.1681, 0.6717, 0.0138], ["C", 0.3351, 0.0005, 0.014], ["C", 0.1702, 0.1683, 0.0132], ["C", 0.3359, 0.5016, 0.0141], ["C", 0.5021, 0.8336, 0.0138], ["C", 0.5035, 0.3358, 0.014], ["C", 0.6691, 0.6687, 0.0136], ["C", 0.8339, 0.0014, 0.0143], ["C", 0.6669, 0.1657, 0.0141], ["C", 0.8333, 0.5008, 0.0141], ["C", 0.0017, 0.8373, 0.014], ["C", 0.0027, 0.3352, 0.0145], ["Si", 0.1668, 0.668, 0.0569], ["Si", 0.3334, 0.9996, 0.0572], ["Si", 0.1672, 0.1668, 0.057], ["Si", 0.3339, 0.5002, 0.057], ["Si", 0.5007, 0.8334, 0.0571], ["Si", 0.5009, 0.3342, 0.0571], ["Si", 0.6668, 0.667, 0.0568], ["Si", 0.833, 0.9995, 0.0571], ["Si", 0.6665, 0.1662, 0.0572], ["Si", 0.8328, 0.4999, 0.057], ["Si", 0.0002, 0.8339, 0.057], ["Si", 0.0007, 0.3336, 0.0572], ["C", 0.1667, 0.5, 0.0714], ["C", 0.3333, 0.8333, 0.0714], ["C", 0.1667, 1.0, 0.0714], ["C", 0.3333, 0.3333, 0.0714], ["C", 0.5, 0.6667, 0.0714], ["C", 0.5, 0.1667, 0.0714], ["C", 0.6667, 0.5, 0.0714], ["C", 0.8333, 0.8333, 0.0714], ["C", 0.6667, 1.0, 0.0714], ["C", 0.8333, 0.3333, 0.0714], ["C", 0.0, 0.6667, 0.0714], ["C", 0.0, 0.1667, 0.0714], ["Si", 0.1667, 0.5, 0.1145], ["Si", 0.3333, 0.8333, 0.1145], ["Si", 0.1667, 1.0, 0.1145], ["Si", 0.3333, 0.3333, 0.1145], ["Si", 0.5, 0.6667, 0.1145], ["Si", 0.5, 0.1667, 0.1145], ["Si", 0.6667, 0.5, 0.1145], ["Si", 0.8333, 0.8333, 0.1145], ["Si", 0.6667, 1.0, 0.1145], ["Si", 0.8333, 0.3333, 0.1145], ["Si", 0.0, 0.6667, 0.1145], ["Si", 0.0, 0.1667, 0.1145], ["C", 0.1667, 0.6667, 0.1288], ["C", 0.3333, 0.0, 0.1288], ["C", 0.1667, 0.1667, 0.1288], ["C", 0.3333, 0.5, 0.1288], ["C", 0.5, 0.8333, 0.1288], ["C", 0.5, 0.3333, 0.1288], ["C", 0.6667, 0.6667, 0.1288], ["C", 0.8333, 0.0, 0.1288], ["C", 0.6667, 0.1667, 0.1288], ["C", 0.8333, 0.5, 0.1288], ["C", 0.0, 0.8333, 0.1288], ["C", 0.0, 0.3333, 0.1288], ["Si", 0.1667, 0.6667, 0.1717], ["Si", 0.3333, 0.0, 0.1717], ["Si", 0.1667, 0.1667, 0.1717], ["Si", 0.3333, 0.5, 0.1717], ["Si", 0.5, 0.8333, 0.1717], ["Si", 0.5, 0.3333, 0.1717], ["Si", 0.6667, 0.6667, 0.1717], ["Si", 0.8333, 0.0, 0.1717], ["Si", 0.6667, 0.1667, 0.1717], ["Si", 0.8333, 0.5, 0.1717], ["Si", 0.0, 0.8333, 0.1717], ["Si", 0.0, 0.3333, 0.1717], ["C", 1.0, 0.5, 0.1859], ["C", 0.1667, 0.8333, 0.1859], ["C", 0.0, 0.0, 0.1859], ["C", 0.1667, 0.3333, 0.1859], ["C", 0.3333, 0.6667, 0.1859], ["C", 0.3333, 0.1667, 0.1859], ["C", 0.5, 0.5, 0.1859], ["C", 0.6667, 0.8333, 0.1859], ["C", 0.5, 1.0, 0.1859], ["C", 0.6667, 0.3333, 0.1859], ["C", 0.8333, 0.6667, 0.1859], ["C", 0.8333, 0.1667, 0.1859], ["Si", 1.0, 0.5, 0.229], ["Si", 0.1667, 0.8333, 0.229], ["Si", 0.0, 0.0, 0.229], ["Si", 0.1667, 0.3333, 0.229], ["Si", 0.3333, 0.6667, 0.229], ["Si", 0.3333, 0.1667, 0.229], ["Si", 0.5, 0.5, 0.229], ["Si", 0.6667, 0.8333, 0.229], ["Si", 0.5, 1.0, 0.229], ["Si", 0.6667, 0.3333, 0.229], ["Si", 0.8333, 0.6667, 0.229], ["Si", 0.8333, 0.1667, 0.229], ["C", 0.1667, 0.6667, 0.2433], ["C", 0.3333, 0.0, 0.2433], ["C", 0.1667, 0.1667, 0.2433], ["C", 0.3333, 0.5, 0.2433], ["C", 0.5, 0.8333, 0.2433], ["C", 0.5, 0.3333, 0.2433], ["C", 0.6667, 0.6667, 0.2433], ["C", 0.8333, 0.0, 0.2433], ["C", 0.6667, 0.1667, 0.2433], ["C", 0.8333, 0.5, 0.2433], ["C", 0.0, 0.8333, 0.2433], ["C", 0.0, 0.3333, 0.2433], ["H", 0.1667, 0.6667, 0.2676], ["H", 0.3333, 0.0, 0.2676], ["H", 0.1667, 0.1667, 0.2676], ["H", 0.3333, 0.5, 0.2676], ["H", 0.5, 0.8333, 0.2676], ["H", 0.5, 0.3333, 0.2676], ["H", 0.6667, 0.6667, 0.2676], ["H", 0.8333, 0.0, 0.2676], ["H", 0.6667, 0.1667, 0.2676], ["H", 0.8333, 0.5, 0.2676], ["H", 0.0, 0.8333, 0.2676], ["H", 0.0, 0.3333, 0.2676], ["O", 0.0621, 0.0729, 0.8453], ["O", 0.6473, 0.0035, 0.9122], ["O", 0.128, 0.7371, 0.8404], ["N", 0.092, 0.825, 0.8914], ["O", 0.3458, 0.8518, 0.7107], ["O", 0.1761, 0.3278, 0.6606], ["O", 0.6602, 0.3101, 0.9624], ["O", 0.0976, 0.9977, 0.7896], ["Y", 0.1028, 0.5642, 0.8075], ["Y", 0.3664, 0.5907, 0.8672], ["O", 0.0312, 0.7216, 0.7213], ["Hf", 0.7284, 0.3297, 0.8081], ["O", 0.7198, 0.1938, 0.8461], ["N", 0.3185, 0.7243, 0.9021], ["O", 0.338, 0.1651, 0.66], ["Hf", 0.4881, 0.7932, 0.6925], ["Hf", 0.6875, 0.6584, 0.9361], ["O", 0.9285, 0.1599, 0.7834], ["Hf", 0.8366, 0.0348, 0.9328], ["O", 0.5164, 0.607, 0.7742], ["O", 0.9916, 0.0127, 0.9621], ["Hf", 0.6194, 0.0003, 0.8653], ["O", 0.1878, 0.0144, 0.7108], ["O", 0.8674, 0.8781, 0.9113], ["Y", 0.7343, 0.7816, 0.7544], ["Hf", 0.0771, 0.9069, 0.8299], ["N", 0.1363, 0.2825, 0.7274], ["Hf", 0.428, 0.2208, 0.8661], ["O", 0.1769, 0.4427, 0.7766], ["Hf", 0.9393, 0.6284, 0.8744], ["Hf", 0.8216, 0.0028, 0.6913], ["O", 0.3623, 0.3169, 0.7817], ["Hf", 0.2104, 0.2153, 0.6928], ["O", 0.719, 0.6122, 0.7239], ["O", 0.6654, 0.3328, 0.6608], ["Hf", 0.9767, 0.2943, 0.7502], ["O", 0.3589, 0.173, 0.9624], ["Hf", 0.928, 0.3366, 0.8659], ["Hf", 0.2856, 0.8551, 0.874], ["O", 0.9451, 0.1907, 0.8967], ["Hf", 0.6203, 0.4746, 0.6887], ["O", 0.3289, 0.6714, 0.6595], ["O", 0.3351, 0.6702, 0.9633], ["Hf", 0.8215, 0.3196, 0.6886], ["O", 0.8961, 0.4763, 0.8368], ["Y", 0.4059, 0.9587, 0.7992], ["Hf", 0.729, 0.7549, 0.8683], ["Hf", 0.322, 0.983, 0.6824], ["O", 0.9854, 0.4768, 0.6607], ["O", 0.0004, 0.504, 0.9644], ["Hf", 0.4846, 0.8109, 0.9335], ["N", 0.2067, 0.1337, 0.9081], ["O", 0.3448, 0.0573, 0.7591], ["O", 0.355, 0.6071, 0.7161], ["O", 0.4969, 0.9895, 0.661], ["O", 0.845, 0.6809, 0.9628], ["O", 0.2002, 0.7833, 0.7798], ["Hf", 0.848, 0.5476, 0.7473], ["O", 0.4893, 0.9885, 0.9616], ["N", 0.6715, 0.835, 0.9585], ["N", 0.4417, 0.8515, 0.8423], ["O", 0.5794, 0.3447, 0.8364], ["Y", 0.1401, 0.5196, 0.9308], ["Y", 0.1323, 0.2264, 0.8043], ["O", 0.4973, 0.3124, 0.9085], ["Hf", 0.5163, 0.1663, 0.9361], ["O", 0.5968, 0.1586, 0.7833], ["N", 0.1519, 0.8187, 0.6627], ["O", 0.4944, 0.4964, 0.6595], ["O", 0.6456, 0.8801, 0.7234], ["Hf", 0.0773, 0.9292, 0.9279], ["O", 0.1816, 0.3417, 0.9624], ["O", 0.4552, 0.0587, 0.8907], ["N", 0.665, 0.8485, 0.6637], ["Hf", 0.3349, 0.3327, 0.9359], ["O", 0.564, 0.705, 0.9023], ["Hf", 0.1301, 0.8936, 0.7537], ["O", 0.6832, 0.3479, 0.72], ["O", 0.2689, 0.4225, 0.9039], ["O", 0.8247, 0.172, 0.7172], ["N", 0.4211, 0.3453, 0.7177], ["O", 0.9117, 0.7328, 0.7707], ["Y", 0.1554, 0.6261, 0.6951], ["O", 0.838, 0.1669, 0.9637], ["O", 0.9076, 0.4286, 0.7778], ["O", 0.8291, 0.1686, 0.66], ["Hf", 0.1362, 0.2264, 0.8776], ["O", 0.9647, 0.4559, 0.7206], ["N", 0.8113, 0.6436, 0.6641], ["Hf", 0.5232, 0.4751, 0.8069], ["O", 0.5607, 0.6192, 0.8416], ["O", 0.8772, 0.7486, 0.8413], ["Hf", 0.3329, 0.4544, 0.745], ["O", 0.7581, 0.6081, 0.8954], ["O", 0.9052, 0.9085, 0.7204], ["Hf", 0.9701, 0.8171, 0.6863], ["O", 0.7567, 0.9412, 0.8554], ["N", 0.6614, 0.444, 0.7796], ["O", 0.1637, 0.8624, 0.9613], ["N", 0.5092, 0.5008, 0.959], ["O", 0.3277, 0.3224, 0.8495], ["N", 0.1191, 0.3964, 0.8446], ["Hf", 0.4979, 0.2635, 0.7527], ["N", 0.9982, 0.0103, 0.6648], ["O", 0.3072, 0.0327, 0.8388], ["N", 0.9711, 0.4838, 0.8964]]}, "definitions": "The barrier for holes is the channel's valence edge less the insulator's, and that for electrons is the insulator's conduction edge less the channel's. By our own rule, the glass's valence edge passes over one filled level for every 20 anions, which in oxides usually puts it 0.2 to 0.7 eV under the highest, and with nitrogen can put it further. Its conduction edge passes over up to as many empty levels that are spread over fewer than ten atoms.", "run_times": ["r²SCAN and HSE06 on the channel's crystal (8 atoms): 8 s on 16 vCPUs (Intel Xeon).", "melt, quench and vibrations of the glass with PET-MAD, 6 runs (101 atoms): 1,137 to 1,659 s each on 4 vCPUs (AMD EPYC, Intel Xeon).", "r²SCAN relaxation of the glass in the DFT code, 6 runs (101 atoms): 248 to 1,466 s each on 16 vCPUs (Intel Xeon).", "levels of the glass in the DFT code, once with HSE06 and twice with dielectric-dependent PBE0, 6 runs (101 atoms): 626 to 1,851 s each on 16 vCPUs (Intel Xeon).", "melt and quench of the insulator on the channel with PET-MAD, 10 runs (274 atoms): 930 to 1,544 s each on 16 vCPUs (AMD EPYC, Intel Xeon).", "r²SCAN relaxation of the stack in the DFT code, 10 runs (370 atoms): 264 to 999 s each on 16 vCPUs (Intel Xeon)."]}